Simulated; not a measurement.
{"formula": "CoSn4", "space_group": "P3_121", "property": "Bader charges", "method": {"name": "r²SCAN, with Bader's analysis of the density", "program": "our DFT code", "known_error": "In our tests on over 100 crystals, our DFT code's and VASP's mean charges of an element differed by 0.01 e in the median, and by about 0.3 e at most, in perchlorates, where our DFT code's match a calculation with all the electrons."}, "notes": ["Sites are numbered by element in the order of the structure's list, and are given only where an element's atoms differ by 0.05 e or more.", "A Bader charge is not an oxidation state: in a salt it's usually smaller, and in an alloy it also counts how the atoms share the space.", "Our own script averages the atoms' charges, and gives any maximum of the density on a bond between two like atoms of a non-metal or metalloid to those atoms.", "Electrons between the atoms, as in an electride, count as an atom's unless the density has a maximum there.", "The values leave out spin–orbit coupling.", "The remaining notes are on the crystal's structure and ground state.", "r²SCAN puts the magnetic metals Cr, Fe and Co too low in energy beside many of their compounds, so one that has been made can seem unstable, most of all where that element is among its competing phases. r²SCAN puts grey tin, the reference for Sn, about 0.1 eV per atom too far below white tin, the metal (against the real difference in Mehl et al., arXiv:2010.07168). So a metal's formation energy can be about 0.1 eV too high for each Sn atom, as our fit to measured intermetallics also finds, with a wide scatter. That changes its energy above the hull only where elemental Sn is a competing phase."], "caution": "The crystal's structure or ground state is in some doubt; see the notes after the results.", "structure": {"cell": {"a": 6.728, "c": 8.508}, "sites": [["Co", "3a", 0.3123, 0, "1/3"], ["Sn", "3b", 0.0812, 0, "5/6"], ["Sn", "3b", 0.6311, 0, "5/6"], ["Sn", "6c", 0.2453, 0.5021, 0.9232]], "relaxed_in": "r²SCAN", "starting_structure": "a guess, made by putting other elements into another crystal's structure, and relaxing or resizing it with learned potentials"}, "values": {"mean_charges_e": {"Co": -0.43, "Sn": 0.11}, "charges_of_unlike_sites_e": {"Sn1": 0.03, "Sn2": 0.06, "Sn3": 0.17}, "mean_basin_volumes_Å3": {"Co": 15.0, "Sn": 24.0}}, "ground_state": {"method": "r²SCAN", "program": "our DFT code", "energy_above_hull_meV_per_atom": 105, "magnetic_order": "none"}, "notes_on_the_results": {"notes": ["The remaining notes are on the crystal's structure and ground state.", "Another structure of this formula, one built by analogy with a form of RhSn₄, in space group I4_1/acd, lies 18 meV per atom below the crystal."]}, "run_times": {"this_property": ["Our DFT code, r²SCAN single point with Bader charges (15 atoms, 288 k-points): 35 s on 16 vCPUs (AMD EPYC)."]}}